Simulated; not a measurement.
{"formula": "Y2Ru2In3", "space_group": "C2/m", "property": "orbital make-up of the electronic states", "method": {"name": "r²SCAN, with Löwdin's projections of the states", "program": "our DFT code", "known_error": "In our tests on 61 crystals, our DFT code and VASP agreed within 0.05 eV on a centre and 1 point on a share nine times in ten, but another choice of orbitals often changes a share by 10 to 60% of itself, and typically moves a centre by 0.1 eV, or by 0.3 for an early metal's d and 0.7 for a metal's p."}, "notes": ["Our DFT code projects the states on free atoms' orbitals, made orthogonal by Löwdin's method, and our own script averages over energy, so counts and shares are approximate.", "A shell's centre is the mean energy of the middle 80% of its filled states, over all its element's atoms, and its marks are the means around their 10% and 90% points. Its count includes its share of the bonds, so a formally empty shell has one too.", "Energies are from the Fermi level, and states are counted down to −12 eV, or −17 for Y 4d, In 5s and In 5p. A shell may have gaps between its marks, so its centre is a mean and needn't be a level. Weight in a distant band can pull a mark far out, and the centre too.", "Densities of states are of both spins, and are converged to about 5%, except beside narrow peaks and in dips. Those at the Fermi level are averaged over about 0.1 eV, so beside a steep edge they take in its tail.", "The rest of the states lies in shells that aren't named, such as most elements' outer s, or in no orbital, as between the atoms. Most metals' empty p shells aren't projected on, so their neighbours' counts and shares take in part of that weight.", "The d shell of Y is wide enough to take in part of the neighbours' states, so its weight in the filled states and at the Fermi level can be too high.", "These states are calculated without spin–orbit coupling, which would split In 5p."], "values": {"filled_shells": {"Y 4d": {"electrons_per_atom": 1.9, "centre_eV": -2.12, "lower_mark_eV": -5.5, "upper_mark_eV": -0.4}, "Ru 4d": {"electrons_per_atom": 7.6, "centre_eV": -1.64, "lower_mark_eV": -3.2, "upper_mark_eV": -0.6}, "In 5s": {"electrons_per_atom": 1.1, "centre_eV": -6.05, "lower_mark_eV": -8.1, "upper_mark_eV": -2.3}, "In 5p": {"electrons_per_atom": 2.1, "centre_eV": -2.81, "lower_mark_eV": -6.3, "upper_mark_eV": -0.6}}, "states_at_the_fermi_level_per_eV_per_atom": 0.56, "mean_states_per_eV_per_atom_in_ranges_from_the_fermi_level": {"−1.5 to 0 eV": 1.01, "−0.3 to 0 eV": 0.66, "0 to 0.3 eV": 0.42, "0 to 1.5 eV": 0.53}, "shares_at_the_fermi_level_percent": {"Ru 4d": 36, "In 5p": 27, "Y 4d": 24, "In 5s": 5, "the rest": 9}, "states_at_the_fermi_level_per_eV_per_atom_of_its_element": {"Y 4d": 0.46, "Ru 4d": 0.69, "In 5s": 0.061, "In 5p": 0.35}}, "structure": {"cell": {"a": 10.011, "b": 4.281, "c": 7.534, "beta": 110.88}, "sites": [["Y", "4i", 0.3484, 0, 0.2101], ["Ru", "4i", 0.363, 0, 0.8058], ["In", "2a", 0, 0, 0], ["In", "4i", 0.1347, 0, 0.4498]], "relaxed_in": "r²SCAN", "starting_structure": "a calculated one from the Alexandria database"}, "ground_state": {"method": "r²SCAN", "program": "our DFT code", "energy_above_hull_meV_per_atom": 35, "magnetic_order": "none"}, "notes_on_the_results": {"notes": ["Within 1.5 eV of the Fermi level the density of states, per eV and atom and averaged over about 0.1 eV, is highest (1.53) at the lower end of that range. Within 1.5 eV of the Fermi level it is lowest (0.32) at the upper end of that range."]}, "run_times": {"this_property": ["Our DFT code, r²SCAN single point with density of states (7 atoms, 405 k-points, 2,890-point k-mesh for the density of states): 33 s on 16 vCPUs (AMD EPYC)."]}}